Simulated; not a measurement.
{"formula": "MgHg4S5", "space_group": "I-4m2", "property": "piezoelectric response", "method": {"name": "r²SCAN+rVV10, from the Berry phases and stresses of strained cells, the Born charges and the vibrations at Γ, at 0 K, with the response to a field in r²SCAN", "program": "dft", "known_error": "In our tests of r²SCAN on three crystals like wurtzite, d₃₃ was 2 to 20% from the measured one, and a soft crystal's coefficients, or those whose electrons' and atoms' parts largely cancel, can be much further off."}, "notes": ["The coefficients are the independent ones of one domain, in Voigt's notation, with x along a and y in the plane of a and b. e is for a held strain, and d for a free crystal.", "The remaining notes are on the crystal's structure and ground state.", "The ground state's two gaps alone don't show whether spin–orbit coupling has inverted the bands."], "caution": "Some of these results are doubtful; see the notes after them.", "values": {"largest_longitudinal_e_C_per_m2": 0.73, "largest_longitudinal_d_pC_per_N": 16.9, "largest_shear_d_pC_per_N": 30.9, "size_of_hydrostatic_d_pC_per_N": 0.0, "largest_longitudinal_g_mV_m_per_N": 100, "largest_thickness_coupling_k2_percent": 3.8, "largest_shear_thickness_coupling_k2_percent": 11.2, "largest_clamped_film_e31f_C_per_m2": 0.77, "largest_harvesting_figure_GPa": 3.8, "e_C_per_m2": {"e15": -0.66, "e31": -0.58}, "d_pC_per_N": {"d15": -30.9, "d31": -13.0}, "elastic_constants_GPa": {"C11": 87.1, "C12": 42.9, "C13": 56.5, "C33": 69.6, "C44": 21.5, "C66": 8.0}}, "structure": {"cell": {"a": 4.144, "c": 29.047}, "sites": [["Mg", "2a", 0, 0, 0], ["Hg", "4e", 0, 0, 0.1988], ["Hg", "4e", 0, 0, 0.4037], ["S", "2c", 0, 0.5, 0.25], ["S", "4f", 0, 0.5, 0.0448], ["S", "4f", 0, 0.5, 0.6476]], "relaxed_in": "r²SCAN+rVV10", "starting_structure": "a calculated one, made by putting other elements into a structure from the Materials Project or the Crystallography Open Database and relaxing it with the learned potential PET-OMat"}, "ground_state": {"method": "r²SCAN+rVV10", "program": "dft", "energy_above_hull_meV_per_atom": 50, "magnetic_order": "none"}, "notes_on_the_results": {"notes": ["The longitudinal e is largest in size along (x, y, z) = (0.82, 0.00, 0.58), at −0.73 C/m². Of that, +0.95 comes from the electrons with the atoms held, and −1.68 from the atoms' shifts.", "A plate's most nearly longitudinal thickness vibration has a coupling k² of up to 3.8%, with the plate's normal along (x, y, z) = (0.80, 0.00, 0.60). Along it, the static permittivity with the cell held is 16.9, and the stiffness against stretching is 90 GPa. A shear thickness vibration's k² is up to 11.2%, with the normal along a. Its motion is along (x, y, z) = (0.00, 0.00, 1.00), with an e of 0.66 C/m² in size and a stiffness at zero field of 21.5 GPa. The static permittivity along that normal is 18.3.", "In a film that its substrate holds in the plane, the transverse coefficient e₃₁,f, which is the charge on its faces for a stretch in the plane, is up to 0.77 C/m² in size, with the film's normal along (x, y, z) = (0.80, 0.00, 0.60). With that normal, e₃₁,f is +0.77 C/m² for a stretch along (x, y, z) = (−0.60, 0.00, 0.80), against +0.73 for one across that. Of the +0.77, −0.98 comes from the electrons with the atoms held, and +1.75 from the atoms' shifts, to which the vibration at 182 cm⁻¹ (88% S and 10% Hg, by kinetic energy) gives +1.08. The harvesting figure e₃₁,f²/ε is up to 3.8 GPa, with the normal along (x, y, z) = (0.80, 0.00, 0.61), where the film's relative permittivity is 17.6.", "In size, the largest longitudinal d is 16.9 pC/N, along (x, y, z) = (0.82, 0.00, 0.58). The largest voltage coefficient g of a plate with electrodes on its faces, which is d over the free crystal's permittivity, both along its normal, is 100 mV m/N, along (x, y, z) = (0.79, 0.00, 0.61). The largest shear coefficient of any cut is 30.9 pC/N in size, with the field along a, and the shear in a plane that contains the field. The crystal isn't polar, so an equal pressure on all sides gives no polarisation.", "The lowest vibration at Γ, at 15 cm⁻¹, is too near zero to tell whether the crystal would distort.", "Spin–orbit coupling may invert the bands, and these values, which leave it out, could then be far off.", "The remaining notes are on the crystal's structure and ground state.", "In r²SCAN+rVV10, a gap as narrow as this crystal's is often half the real one, or less."]}, "run_times": {"this_property": ["r²SCAN+rVV10 finite-difference Γ-point phonons with their ground state (10 atoms, 243 k-points): 2.6 min on 16 vCPUs (AMD EPYC).", "r²SCAN DFPT permittivity and Born charges with their ground state (10 atoms, 243 k-points, 243-point k-mesh for the density and further k-points of its own for the field's response): 5 s on one H100 GPU.", "r²SCAN+rVV10 single point with Berry-phase polarisation, 5 runs (10 atoms, 11×11×11 k-mesh): 84 s to 2.2 min each on 16 vCPUs (AMD EPYC), summing to 9.4 min.", "Together these used 3.2 vCPU-hours and 5 s of an H100."]}}